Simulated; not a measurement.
{"formula": "HfCoAs", "space_group": "F-43m", "property": "refractive index and optical absorption", "method": {"name": "r²SCAN by independent particles, moved to HSE06's gap, without excitons, local fields, phonons or spin–orbit coupling", "program": "dft", "known_error": "In our tests on 54 crystals with direct gaps over 1.2 eV, it missed the refractive index measured below the gap by 3% on average, while Abbe numbers were about a quarter too high, and absorption near the edge was often only half the measured."}, "notes": ["The onsets share the error of HSE06's gap. In our tests on eight compounds of Cr, Fe, Co or Ni without moments, HSE06's gap was always wider than the measured one, by 0.5 to 2.3 eV, about as much as it lay above plain r²SCAN's.", "Coordinates of k are in the reciprocal axes of the conventional cell.", "The remaining notes are on the crystal's structure and ground state.", "The gap in r²SCAN is typically 20 to 30% too narrow, by our tests."], "caution": "Some of these results are doubtful; see the notes after them.", "structure": {"cell": {"a": 5.769}, "sites": [["Hf", "4a", 0, 0, 0], ["Co", "4c", 0.25, 0.25, 0.25], ["As", "4b", 0.5, 0.5, 0.5]], "relaxed_in": "r²SCAN", "starting_structure": "a calculated one from the Alexandria database"}, "values": {"refractive_index_at_long_wavelengths": 3.9, "electronic_permittivity": 15.2, "refractive_index_at_589_nm": 4.75, "abbe_number": null, "onset_of_direct_absorption_at_1_per_μm_eV": 2.35, "onset_above_band_gap_eV": 0.55, "onset_of_direct_absorption_at_10_per_μm_eV": 2.4, "direct_absorption_at_589_nm_per_μm": 0, "efficiency_of_an_ideal_solar_cell_0.5_μm_thick_by_direct_absorption_percent": 11.1}, "ground_state": {"method": "r²SCAN", "program": "dft", "energy_above_hull_meV_per_atom": 0, "magnetic_order": "none"}, "notes_on_the_results": {"notes": ["Every transition is moved up by 0.33 eV, which makes the least direct gap 2.35 eV, as in HSE06. The band gap in HSE06 is 1.80 eV, and without phonons nothing is absorbed between the two.", "The transition across r²SCAN's least direct gap, at a point near k = (0.16, 0.05, 0.01), is allowed: its Kane energy 2|p|²/m is 1.33 eV, as a mean over polarisations. Another strong transition lies only 0.08 eV higher, and isn't counted.", "Up to 9 eV, the mean ε₂, smoothed, has peaks of 25 at 2.9 eV, 27 at 4.1 eV and 15 at 6.4 eV.", "The index rises by 1.1784 from 656 to 486 nm, for an Abbe number of 3.2, which doesn't count, since the crystal absorbs at or near those wavelengths.", "Sunlight (AM1.5G) offers 19.6 mA/cm² above the band gap of 1.80 eV, of which a film 500 nm thick on a mirror, with no reflection at its front, absorbs 8.1 by direct transitions. With only the radiative loss of a perfect absorber with that gap, a film's efficiency would be 11.1%. With so indirect a gap a real film also absorbs with a phonon's help, as silicon does, and could be far more efficient.", "Spin–orbit coupling, which is left out, narrows the band gap by 0.05 eV, but hardly changes the least direct one."]}, "run_times": {"this_property": ["HSE06 single point with band energies (3 atoms, 7×7×7 k-mesh, bands at 5 k-points): 19 s on 16 vCPUs (AMD EPYC).", "r²SCAN single point with independent-particle optics, 2 runs (3 atoms, 7×7×7 k-mesh): 5 s (1 k-point for the optics, 16 empty bands) and 18 s (21 empty bands) on 4 vCPUs (AMD EPYC).", "Together these used 6.6 vCPU-minutes."]}}